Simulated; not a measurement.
{"reaction": "[Ga(H₂O)₆]³⁺ + CH₂N₅⁻ ⇌ [Ga(CH₃N₅)(OH)(H₂O)₄]²⁺ + H₂O", "what": "Binding of CH₂N₅⁻, to give Ga(III) with 1 × 5-aminotetrazolate, at a net charge of +2", "ligand": {"name": "5-aminotetrazolate", "as_a_neutral_molecule": "CH₃N₅", "SMILES_without_its_movable_protons,_and_with_its_donors_numbered": "Nc1[n-:1][n:2][n:3][n:4]1"}, "about": "An equilibrium in water at 25 °C and infinite dilution, of the sort that decides what wet etches, cleans and polishes dissolve and keep in solution. A complex here has one central atom, and is given in its lowest form found, with whatever number of bound waters that has. Ions and ligands are crossed to fill series, so many of these species would really precipitate, polymerise or react further, or form too slowly to be seen, and none of that is considered.", "series": ["Binding of CH₂N₅⁻, to give M(III) with 1 × 5-aminotetrazolate, at a net charge of +2", "Binding of L, with a charge of −1, to give Ga(III) with 1 × L, at a net charge of +2", "Binding of CH₂N₅⁻, to give Ga(III) with n × 5-aminotetrazolate, at a net charge of +3 − n"], "method": {"solvent": "There are two models of the water, both inside a continuum. The fuller one gives each solute 12 explicit outer waters, beyond any that are bound to its centre. The other has no outer waters. The continuum has no hydrogen bonds, and hydrates small or highly charged ions too weakly, so without outer waters a reaction that neutralises charge is often too favourable by many powers of ten.", "structures": "The learned potential OrbMol-v2, with a cheap continuum and corrections from DFT, searched the number of bound waters, the donors, the protons' places, the shape and the conformation. The lowest forms were then relaxed in B3LYP-D4 by PySCF, in C-PCM water with SMD's radii, with def2-SVP on H to F, def2-TZVP on heavier atoms (less the main groups' f functions), and diffuse functions on N, chalcogens and halogens. They were ranked by their free energy in ωB97M-V, the main method, less 8 kJ/mol for each bound water, which is our estimate of its gain from outer waters. The lowest was given outer waters, as were any close second and any likely form with one or two more bound waters, which may last only among outer ones. The lowest of those was then taken, by that method and the potential's vibrations, or by DFT's own where those were in doubt. It's used in every method. The model with no outer waters uses the form from which that cluster was begun, which needn't be its own lowest. Except under its clusters, a species is described below as it is with no outer waters.", "outer_waters": "The learned potential searched about 250 arrangements of the outer waters on that form, and B3LYP-D4 relaxed the whole of the likeliest cluster in which the solute keeps its protons and ligands. Its vibrations are from one-sided differences of DFT's forces, less the potential's estimate of their anharmonic error. A solute X has the chemical potential of X(H₂O)₁₂, less that of (H₂O)₁₂ at a twelfth of the liquid's concentration. One minimum so stands for the liquid's many arrangements. Bound waters may come off as it relaxes, which leaves more than 12 outer ones, and those further ones are subtracted at water's own chemical potential. The solute's conformation isn't searched again among the waters, so it may keep an inner hydrogen bond that they would really open. A free ligand, or an ion with only water's ligands, usually has the mean of two or three independent searches. Any CCSD(T) value with outer waters is ωB97M-V's, plus what CCSD(T) changes in the reaction without them, in which each proton is for this counted as H₃O⁺ less H₂O. There is none if a species has another form among the waters.", "free_energies": "All methods share the terms for nuclear motion: a rigid rotor with B3LYP-D4's unscaled harmonic vibrations, from differences of its forces, with Grimme's free-rotor entropy for modes under about 100 cm⁻¹. Small imaginary wavenumbers, which waters' nearly free turns often give, count as real. The terms include the spin's multiplicity and the symmetry number, which for a complex and its clusters is that of its donors on the nearest ideal polyhedron, halved if it's chiral and its ligand isn't. A linear complex has the whole molecule's, if that is larger. Other forms, conformers and orbital degeneracy aren't counted. Solutes are at 1 mol/L, and water is the pure liquid.", "energies": "Final energies are single points by PySCF, in the def2-TZVPD basis with density fitting, in SMD's continuum of water at 25 °C, with SMD18's radii for Br and I and at least 2 Å for each metal. Elements past Kr have def2's scalar-relativistic core potentials, and there is no other relativity, no spin–orbit coupling and no counterpoise correction. The second continuum is C-PCM, with 1.2 times the van der Waals radii (1.32 Å for H, and at least 2.4 Å for metals) and no surface tensions. The values in a vacuum are on the same structures. There most ions with two or more negative charges don't bind their last electrons, which only the basis holds in. CCSD(T) is a composite estimate of its basis limit in a vacuum, with ωB97M-V's solvation energy added: Hartree–Fock in quadruple zeta, MP2's correlation extrapolated from triple and quadruple zeta (both by PySCF), and Psi4's DLPNO-CCSD(T) less its local MP2 in triple zeta, with its normal cut-offs, but for a tight one on pairs and looser ones on triples. The bases are jun-cc-pV(n+d)Z for H, B to F and Al to Cl, cc-pwCVnZ for the d block, and aug-cc-pwCVnZ less its highest diffuse shell for the heavier p block, with core potentials from Cu on. The d block's outer cores and the heavier p block's d shells are correlated, and other cores are frozen. On 14 small reactions of ours, the local approximation was 0.014 eV (0.6% of their mean size) from canonical CCSD(T) on average, and at most 0.04 eV (3%), and bound every complex a little too weakly.", "water": "With outer waters, a water molecule's chemical potential is the step from (H₂O)₁₂ to (H₂O)₁₃, by the means of about 16 searches of each. Without them, it's that of one molecule in the continuum, at 55.34 mol/L.", "properties": "Charges, spins and Wiberg's bond orders are of ωB97M-V's orbitals in SMD, in intrinsic atomic orbitals that are built on the free atoms' Hartree–Fock orbitals. The frontier levels are that calculation's too, where the lowest empty one is often a diffuse state, and the dipole is about the centre of mass.", "tests": "Of 464 species that were searched again with twice the starts, 13 came out over 14 kJ/mol lower with outer waters, which is 2.5 powers of ten in a constant, and 13 as much higher. The largest fall was 25 kJ/mol. Of 925 searches of outer waters on ions that had several, 1 ended over 25 kJ/mol above their middle one, or the lower of two. Such a stray is left out, but wouldn't be noticed in a complex with a ligand, which nearly always has only one. In 189 reactions with no outer waters, ωB97M-V/def2-QZVPPD was 2.9 kJ/mol from the main method on average (4.2% of their free energies' mean size). In 189 reactions with no outer waters, ωB97M-V by Psi4 was 0.9 kJ/mol from the main method on average (1.3% of their free energies' mean size).", "runs": "The runs below include those on rival forms, whose warnings needn't apply to the forms that are used."}, "results": [{"model": "with 12 outer waters", "equation": "[Ga(H₂O)₆]³⁺ + CH₂N₅⁻ ⇌ [Ga(CH₃N₅)(OH)(H₂O)₄]²⁺ + H₂O", "known_error": "Against 553 binding constants that were measured, or follow from measured constants, ωB97M-V's values with 12 outer waters were 2.5 powers of ten off on average (50% of their mean size), with a mean error of +1.8. The other methods' average misses were: PBE0-D3(BJ) 3.3, r²SCAN-D4 2.9, CCSD(T) 2.5 (on 131). Between like-charged cases that differ only in the ion or the ligand, the 2741 changes were off by 67% of their measured mean size, and 92% of the 1754 of a power of ten or more had the right sign. Within one oxidation state, the 2708 changes were off by 67% of their measured mean size, and 92% of the 1736 of a power of ten or more had the right sign. The check of ωB97M-V, whose marks were 2 powers of ten, 50% and 85%, was missed. For the 270 with a ligand that we class, like this one, as binding by one donor, the mean error was +0.3, with a standard deviation of 1.9. For the 51 with this case's charges, the mean error was +0.3, with a standard deviation of 2.1. For the 7 with this ion, the mean error was +3.3, with a standard deviation of 3.2. Too few have this ligand to give an error for those.", "scatter": "Independent searches of one solute's outer waters scatter by about 6 kJ/mol, which here is a standard deviation of about 1.3 in the value.", "log₁₀ K of binding": {"ωB97M-V": 4.3, "PBE0-D3(BJ)": 4.9, "r²SCAN-D4": 4.8, "CCSD(T)": 3.8}, "agreement": "The 4 methods agree in sign, and span 1.1, or 26% of ωB97M-V's value. They share the structures and the model of the water, whose errors aren't in that spread."}, {"model": "with no outer waters", "equation": "[Ga(H₂O)₆]³⁺ + CH₂N₅⁻ ⇌ [Ga(CH₃N₅)(OH)(H₂O)₄]²⁺ + H₂O", "known_error": "Against 553 binding constants that were measured, or follow from measured constants, ωB97M-V's values with no outer waters were 9.3 powers of ten off on average (185% of their mean size), with a mean error of +9.3. The other methods' average misses were: PBE0-D3(BJ) 10.0, r²SCAN-D4 10.1, LC-ωPBE-D3(BJ) 10.4, CCSD(T) 9.1 (on 188). Between like-charged cases that differ only in the ion or the ligand, the 2741 changes were off by 121% of their measured mean size, and 93% of the 1754 of a power of ten or more had the right sign. Within one oxidation state, the 2708 changes were off by 120% of their measured mean size, and 93% of the 1736 of a power of ten or more had the right sign. The check of ωB97M-V, whose marks were 2 powers of ten, 50% and 85%, was missed. For the 270 with a ligand that we class, like this one, as binding by one donor, the mean error was +6.9, with a standard deviation of 5.1. For the 51 with this case's charges, the mean error was +10.5, with a standard deviation of 5.4. For the 7 with this ion, the mean error was +16.2, with a standard deviation of 8.6. Too few have this ligand to give an error for those.", "log₁₀ K of binding": {"ωB97M-V": 14.8, "PBE0-D3(BJ)": 16.5, "r²SCAN-D4": 16.1, "LC-ωPBE-D3(BJ)": 16.7, "CCSD(T)": 14.3}, "agreement": "The 5 methods agree in sign, and span 2.4, or 16% of ωB97M-V's value. They share the structures and the model of the water, whose errors aren't in that spread.", "in_another_continuum": {"ωB97M-V in C-PCM": 24.3}}], "free_energy's_parts_kJ_per_mol": {"ωB97M-V energy in a vacuum": -1459.5, "ωB97M-V SMD solvation": 1359.2, "B3LYP-D4 nuclear motion, with spin and symmetry": 15.9, "total with no outer waters": -84.4, "ωB97M-V change to the model with outer waters": 59.9, "total with 12 outer waters": -24.5}, "species": [{"species": "[Ga(H₂O)₆]³⁺", "spin": "singlet", "coordination_number": 6, "shape": "octahedral", "bonds_to_the_centre": [{"donor": "H₂O", "B3LYP-D4_lengths_Å": [1.991, 1.992, 1.993, 1.997, 1.997, 1.997], "ωB97M-V_bond_orders": [0.4, 0.4, 0.4, 0.41, 0.41, 0.41]}], "ωB97M-V_charges_e": {"Ga": 1.45, "H₂O, on average": 0.26}, "most_positive_proton": {"on": "O", "ωB97M-V_charge_e": 0.459, "B3LYP-D4_bond_length_Å": 0.974}, "ωB97M-V_levels_eV": {"highest filled": -13.334, "lowest empty": 0.024}, "ωB97M-V_dipole_D": 5.44, "ωB97M-V_SMD_solvation_energy_kJ_per_mol": -2002.0, "CCSD_T1_diagnostic": 0.0099, "B3LYP-D4_zero_point_energy_kJ_per_mol": 399.4, "symmetry_number": 24, "searched": {"relaxations by the learned potential": 264, "constitutions ranked by DFT": 7, "forms that DFT began to relax": 4}, "its_clusters_with_outer_waters": [{"hydrogen_bonds_given_to_the_outer_waters": 12, "hydrogen_bonds_taken_from_them": 1, "ωB97M-V_charge_on_them_e": 1.03, "B3LYP-D4_bonds_to_the_centre_Å": {"H₂O": [1.981, 1.985, 1.989, 1.994, 2.031, 2.034]}, "ωB97M-V_chemical_potential_less_that_with_no_outer_waters_kJ_per_mol": -91.6}, {"hydrogen_bonds_given_to_the_outer_waters": 12, "hydrogen_bonds_taken_from_them": 2, "ωB97M-V_charge_on_them_e": 1.04, "B3LYP-D4_bonds_to_the_centre_Å": {"H₂O": [1.981, 1.982, 1.991, 1.997, 2.013, 2.026]}, "ωB97M-V_chemical_potential_less_that_with_no_outer_waters_kJ_per_mol": -92.7}, {"hydrogen_bonds_given_to_the_outer_waters": 12, "hydrogen_bonds_taken_from_them": 1, "ωB97M-V_charge_on_them_e": 1.04, "B3LYP-D4_bonds_to_the_centre_Å": {"H₂O": [1.988, 1.988, 1.991, 1.993, 2.008, 2.031]}, "ωB97M-V_chemical_potential_less_that_with_no_outer_waters_kJ_per_mol": -103.5}]}, {"species": "CH₂N₅⁻", "spin": "singlet", "most_positive_proton": {"on": "N", "ωB97M-V_charge_e": 0.323, "B3LYP-D4_bond_length_Å": 1.018}, "ωB97M-V_most_negative_donor's_charge_e": -0.46, "ωB97M-V_levels_eV": {"highest filled": -8.246, "lowest empty": 1.527}, "ωB97M-V_dipole_D": 6.86, "ωB97M-V_SMD_solvation_energy_kJ_per_mol": -283.6, "CCSD_T1_diagnostic": 0.0136, "B3LYP-D4_zero_point_energy_kJ_per_mol": 131.9, "symmetry_number": 1, "searched": {"relaxations by the learned potential": 176, "constitutions ranked by DFT": 1, "forms that DFT began to relax": 3}, "its_clusters_with_outer_waters": [{"hydrogen_bonds_given_to_the_outer_waters": 1, "hydrogen_bonds_taken_from_them": 5, "ωB97M-V_charge_on_them_e": -0.41, "ωB97M-V_chemical_potential_less_that_with_no_outer_waters_kJ_per_mol": 4.0}, {"hydrogen_bonds_given_to_the_outer_waters": 1, "hydrogen_bonds_taken_from_them": 6, "ωB97M-V_charge_on_them_e": -0.39, "ωB97M-V_chemical_potential_less_that_with_no_outer_waters_kJ_per_mol": 0.6}, {"hydrogen_bonds_given_to_the_outer_waters": 2, "hydrogen_bonds_taken_from_them": 6, "ωB97M-V_charge_on_them_e": -0.38, "ωB97M-V_chemical_potential_less_that_with_no_outer_waters_kJ_per_mol": 3.7}]}, {"species": "[Ga(CH₃N₅)(OH)(H₂O)₄]²⁺", "spin": "singlet", "coordination_number": 6, "shape": "octahedral", "opposite_each_other": ["H₂O and H₂O", "H₂O and OH", "H₂O and ring N (like atom 1) of CH₃N₅"], "bonds_to_the_centre": [{"donor": "ring N (like atom 1) of CH₃N₅", "B3LYP-D4_lengths_Å": [2.036], "ωB97M-V_bond_orders": [0.45]}, {"donor": "OH", "B3LYP-D4_lengths_Å": [1.86], "ωB97M-V_bond_orders": [0.65]}, {"donor": "H₂O", "B3LYP-D4_lengths_Å": [2.048, 2.057, 2.062, 2.063], "ωB97M-V_bond_orders": [0.36, 0.35, 0.35, 0.36]}], "ωB97M-V_charges_e": {"Ga": 1.33, "CH₃N₅": 0.31, "H₂O, on average": 0.22, "OH": -0.52}, "the_ligands'_movable_protons_are_on": {"ring N (like atom 1)": 1}, "most_positive_proton": {"on": "O", "ωB97M-V_charge_e": 0.449, "B3LYP-D4_bond_length_Å": 0.973}, "ωB97M-V_levels_eV": {"highest filled": -9.851, "lowest empty": 0.285}, "ωB97M-V_dipole_D": 10.34, "ωB97M-V_SMD_solvation_energy_kJ_per_mol": -895.6, "CCSD_T1_diagnostic": 0.0127, "B3LYP-D4_zero_point_energy_kJ_per_mol": 471.9, "symmetry_number": 1, "searched": {"relaxations by the learned potential": 660, "constitutions ranked by DFT": 82, "forms that DFT began to relax": 11}, "B3LYP-D4_harmonic_wavenumbers_cm⁻¹": "14 61 78 110 118 136 144 151 154 169 193 196 198 215 223 233 240 283 303 305 326 337 366 400 454 468 471 497 576 590 593 623 681 691 693 712 761 773 775 823 1048 1074 1082 1146 1199 1364 1476 1499 1539 1565 1578 1585 1588 1711 3332 3574 3600 3638 3720 3725 3727 3772 3794 3801 3801 3823", "B3LYP-D4_atoms_Å": "Ga 0.000 0.000 0.000; N -1.872 2.907 -0.511; C -1.354 2.291 -1.561; N -0.604 1.170 -1.553; N -0.292 0.877 -2.838; N -0.794 1.737 -3.627; N -1.460 2.632 -2.865; H -2.396 3.770 -0.621; H -1.641 2.520 0.414; O 0.771 -1.408 1.296; O 1.890 0.825 -0.035; O 0.679 -1.289 -1.440; O -0.655 1.188 1.272; O -1.718 -1.126 -0.106; H -1.949 3.425 -3.283; H 1.294 -1.042 2.031; H 0.117 -2.005 1.700; H 2.641 0.213 -0.128; H 2.086 1.387 0.734; H 0.666 -0.879 -2.330; H 1.571 -1.652 -1.303; H -0.668 0.819 2.166; H -2.290 -1.071 0.679; H -1.620 -2.072 -0.314", "its_clusters_with_outer_waters": [{"hydrogen_bonds_given_to_the_outer_waters": 8, "hydrogen_bonds_taken_from_them": 2, "ωB97M-V_charge_on_them_e": 0.59, "B3LYP-D4_bonds_to_the_centre_Å": {"ring N (like atom 1) of CH₃N₅": [2.077], "OH": [1.905], "H₂O": [1.997, 2.017, 2.03, 2.105]}, "ωB97M-V_chemical_potential_less_that_with_no_outer_waters_kJ_per_mol": -42.3}], "the_first_cluster's_B3LYP-D4_atoms_Å": "Ga 0.000 0.000 0.000; N -1.187 3.110 -1.106; C -0.970 2.167 -2.020; N -0.517 0.921 -1.788; N -0.403 0.308 -2.988; N -0.759 1.093 -3.927; N -1.121 2.262 -3.357; H -1.638 3.980 -1.367; H -1.145 2.798 -0.127; O 0.654 -1.113 1.524; O 1.724 1.047 0.015; O 0.915 -1.398 -1.281; O -0.865 1.337 1.046; O -1.661 -1.165 -0.078; H -1.453 3.074 -3.935; H 1.591 -1.086 1.859; H 0.274 -2.023 1.691; H 2.469 0.555 -0.424; H 2.060 1.330 0.917; H 0.612 -1.203 -2.193; H 1.911 -1.254 -1.297; H -1.787 1.098 1.225; H -2.064 -1.279 0.831; H -1.482 -2.082 -0.404; O 5.003 -1.739 0.691; H 5.019 -2.708 0.673; H 4.385 -1.505 1.426; O 0.090 1.787 3.438; H -0.288 1.668 2.508; H -0.243 2.640 3.754; O -1.995 4.410 -4.810; H -1.338 4.747 -5.441; H -2.781 4.226 -5.349; O 3.415 -0.631 -1.201; H 3.883 -0.441 -2.050; H 4.057 -1.075 -0.588; O 2.606 1.692 2.426; H 3.169 2.496 2.533; H 1.762 1.841 2.922; O -1.375 -0.316 4.441; H -0.767 -0.931 4.877; H -0.809 0.439 4.143; O -2.572 -1.601 2.386; H -3.520 -1.660 2.578; H -2.162 -1.092 3.137; O 4.688 -0.098 -3.569; H 4.589 0.826 -3.848; H 4.327 -0.614 -4.306; O -0.514 -3.464 1.978; H -1.364 -3.028 2.200; H -0.627 -3.748 1.047; O 3.133 -0.927 2.526; H 3.090 0.062 2.604; H 3.187 -1.264 3.434; O -0.732 -3.622 -0.806; H 0.062 -3.156 -1.134; H -1.027 -4.203 -1.524; O 4.268 3.862 2.644; H 4.368 4.195 3.551; H 3.964 4.632 2.137"}], "run_times": ["a search by a learned potential (OrbMol-v2, with a cheap continuum), with single points by B3LYP-D4 in C-PCM water in PySCF, 3 runs (3 to 22 atoms): 18 to 231 s each on 8 vCPUs (AMD EPYC).", "relaxation of the likeliest forms by B3LYP-D4 in C-PCM water, in PySCF, 3 runs (19 to 24 atoms): 287 to 604 s each on 8 vCPUs (AMD EPYC).", "a search by a learned potential (OrbMol-v2, with a cheap continuum), with single points and forces by B3LYP-D4 in C-PCM water in PySCF (22 atoms): 124 s on 8 vCPUs (Intel Xeon).", "relaxation of the likeliest forms by B3LYP-D4 in C-PCM water, in PySCF, 2 runs (3 to 8 atoms): 17 to 67 s each on 4 vCPUs (AMD EPYC).", "vibrations by B3LYP-D4 in C-PCM water, in PySCF, 2 runs (3 to 8 atoms): 5 to 66 s each on 4 vCPUs (AMD EPYC).", "def2-TZVPD single points in PySCF, in four functionals in SMD water, and in ωB97M-V also in C-PCM and a vacuum, 10 runs (3 to 24 atoms): 11 to 1,406 s each on 4 vCPUs (AMD EPYC, Intel Xeon).", "vibrations by B3LYP-D4 in C-PCM water, in PySCF, 2 runs (19 to 24 atoms): 291 to 706 s each on 16 vCPUs (Intel Xeon).", "a search of outer waters by a learned potential (OrbMol-v2, with a cheap continuum), 7 runs (44 to 60 atoms): 715 to 1,581 s each on 32 vCPUs (AMD EPYC, Intel Xeon).", "relaxation with outer waters by B3LYP-D4 in C-PCM water, in PySCF, 7 runs (44 to 60 atoms): 413 to 1,164 s each on 16 vCPUs (AMD EPYC, Intel Xeon).", "vibrations with outer waters by B3LYP-D4 in C-PCM water, in PySCF, 12 runs (44 to 60 atoms): 1,327 to 2,632 s each on 32 vCPUs (AMD EPYC, Intel Xeon).", "def2-TZVPD single points in PySCF, in three functionals in SMD water, 6 runs (44 to 55 atoms): 691 to 1,044 s each on 16 vCPUs (AMD EPYC, Intel Xeon).", "a search by a learned potential (OrbMol-v2, with a cheap continuum), with single points by B3LYP-D4 in C-PCM water in PySCF (24 atoms): 440 s on 16 vCPUs (AMD EPYC).", "a search by a learned potential (OrbMol-v2, with a cheap continuum), with single points and forces by B3LYP-D4 in C-PCM water in PySCF, 2 runs (24 atoms): 581 to 607 s each on 16 vCPUs (AMD EPYC).", "def2-TZVPD single points in PySCF, in three functionals in SMD water (60 atoms): 1,484 s on 32 vCPUs (Intel Xeon)."]}